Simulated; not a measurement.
{"formula": "SrY3Ru", "space_group": "P6_3/mmc", "property": "Mössbauer parameters", "of": {"nucleus": "99Ru"}, "method": {"name": "r²SCAN", "program": "dft", "known_error": "In our tests its isomer shifts missed 11 measured ones by 0.06 mm/s on average, of a range of 1.9."}, "notes": ["The parameters are for atoms at rest. Velocities are for the γ ray of 89.4 keV. The coupling is eQVzz, for the excited level's tabulated quadrupole moment Q of +231 mb (Stone, IAEA, INDC(NDS)-0833, 2021).", "The hyperfine field rests on the calculated magnetic order, leaves out its orbital and dipolar parts, which can be as large, and isn't given as a value. In our tests on two oxides, with parallel spins, it was 0.9 and 2.9 times the measured one.", "The isomer shift is against Ru metal, from the density at the nucleus by a straight line that is fitted to the measured shifts of 11 sites. Four of those are complex ions, which we calculated in salts of our own choice. We haven't compared this nucleus's calculated couplings with measured ones.", "The gradients are those of the magnetic state, whose order, uneven filling of the orbitals or slight distortion can give a site a gradient or an asymmetry that the structure's symmetry forbids."], "caution": "The crystal's structure or ground state is in some doubt; see the notes after the results.", "structure": {"cell": {"a": 7.774, "c": 6.267}, "sites": [["Sr", "2c", "1/3", "2/3", 0.25], ["Y", "6h", 0.8339, 0.6678, 0.25], ["Ru", "2a", 0, 0, 0]], "relaxed_in": "r²SCAN", "starting_structure": "a calculated one from the Open Quantum Materials Database"}, "values": {"sites": {"Ru": {"isomer_shift_mm_per_s": 0.19, "quadrupole_coupling_mm_per_s": -0.77, "Vzz_1e21_V_per_m2": -9.97, "asymmetry": 0, "Vzz_axis": "along c", "contact_hyperfine_field_T": null}}}, "ground_state": {"method": "r²SCAN", "program": "dft", "energy_above_hull_meV_per_atom": 42, "magnetic_order": "ferromagnetic", "kind_of_order_is_decided_in_this_method": false}, "notes_on_the_results": {"notes": ["At Ru the calculation gives a contact hyperfine field of −4.1 T, counted as positive along the crystal's net spin moment.", "By Löwdin's projections, Ru's d orbitals hold 7.59 electrons, and dxy + dx²−y² − (dxz + dyz)/2 − dz² is +0.08, with z along the axis of Vzz. These counts move charge from anions to cations, so they compare only between sites with like neighbours, and to about 0.03 electron. A positive imbalance makes Vzz more positive, but uneven p orbitals, which aren't counted, often outweigh it.", "The remaining notes are on the crystal's structure and ground state.", "The magnetic order is undecided, since a rougher run with opposed spins, which are slight within the atomic spheres, ended near or below parallel spins and wasn't followed up. DFT often gives a metal weak moments that the real one lacks, so this one's may not be real."]}, "run_times": {"this_property": ["r²SCAN single point with electric field gradients, 2 runs (10 atoms, spin-polarised): 55 s (640 k-points) and 82 s (1,573 k-points) on 16 vCPUs (Intel Xeon).", "r²SCAN single point (10 atoms, 392 k-points, spin-polarised): 27 s on 16 vCPUs (Intel Xeon).", "Together these used 44 vCPU-minutes."]}}